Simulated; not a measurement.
{"formula": "K4ZnAs2", "space_group": "R-3m", "property": "infrared spectrum", "method": {"name": "r²SCAN+rVV10, from the harmonic vibrations at Γ and the Born charges, with the response to a field in r²SCAN", "program": "dft", "known_error": "In our tests of r²SCAN on 200 measured infrared and Raman lines of 41 crystals, half of the frequencies were within 1.6% and nine in ten within 7%, soft ones worst, but no intensity was compared with a measurement."}, "notes": ["By symmetry, the optical modes are 3A1g + 3Eg, seen in Raman spectra alone; and 3A2u + 3Eu, seen in infrared spectra alone.", "Only a few kinds of bond are examined in naming a mode's motion, so it may also stretch others.", "The lines are at their harmonic, transverse frequencies. Stability away from Γ wasn't calculated. Intensities are areas, averaged over directions and for a mole of the formula as it's written. A relative one has the largest as 100, and is null where symmetry forbids the line. Brackets give the direction of the field that is absorbed. Only the main shares of the kinetic energy are given.", "The remaining notes are on the crystal's structure and ground state.", "The gap in r²SCAN+rVV10 is typically 20 to 30% too narrow, by our tests."], "caution": "Some of these results are doubtful; see the notes after them.", "structure": {"cell": {"a": 5.69, "c": 26.706}, "sites": [["K", "6c", 0, 0, 0.2085], ["K", "6c", 0, 0, 0.3829], ["Zn", "3a", 0, 0, 0], ["As", "6c", 0, 0, 0.0854]], "relaxed_in": "r²SCAN+rVV10", "starting_structure": "a measured one from the Crystallography Open Database"}, "values": {"infrared_active_lines": 6, "strongest_line_cm-1": 333, "its_intensity_km_per_mol": 226, "total_intensity_km_per_mol": 731, "highest_polar_longitudinal_frequency_cm-1": 346, "lines": [{"frequency_cm-1": 38, "symmetry": "Eg", "relative_intensity": null, "raman_active": true, "kinetic_energy": "As 67%, K 33%", "motion": "turns ZnAs₂ groups"}, {"frequency_cm-1": 68, "symmetry": "A2u (∥ c)", "relative_intensity": 29, "raman_active": false, "kinetic_energy": "K 73%, As 17%"}, {"frequency_cm-1": 75, "symmetry": "A1g", "relative_intensity": null, "raman_active": true, "kinetic_energy": "K 99%"}, {"frequency_cm-1": 96, "symmetry": "Eu (⊥ c)", "relative_intensity": 12, "raman_active": false, "kinetic_energy": "K 55%, Zn 44%"}, {"frequency_cm-1": 115, "symmetry": "A1g", "relative_intensity": null, "raman_active": true, "kinetic_energy": "K 100%"}, {"frequency_cm-1": 116, "symmetry": "Eu (⊥ c)", "relative_intensity": 48, "raman_active": false, "kinetic_energy": "As 47%, K 29%, Zn 24%", "motion": "bends ZnAs₂ groups"}, {"frequency_cm-1": 116, "symmetry": "Eg", "relative_intensity": null, "raman_active": true, "kinetic_energy": "K 85%, As 15%"}, {"frequency_cm-1": 122, "symmetry": "A2u (∥ c)", "relative_intensity": 48, "raman_active": false, "kinetic_energy": "K 85%"}, {"frequency_cm-1": 125, "symmetry": "Eu (⊥ c)", "relative_intensity": 87, "raman_active": false, "kinetic_energy": "K 74%"}, {"frequency_cm-1": 131, "symmetry": "Eg", "relative_intensity": null, "raman_active": true, "kinetic_energy": "K 82%, As 18%"}, {"frequency_cm-1": 216, "symmetry": "A1g", "relative_intensity": null, "raman_active": true, "kinetic_energy": "As 99%", "motion": "stretches Zn–As symmetrically"}, {"frequency_cm-1": 333, "symmetry": "A2u (∥ c)", "relative_intensity": 100, "raman_active": false, "kinetic_energy": "Zn 68%, As 32%", "motion": "stretches Zn–As antisymmetrically"}]}, "ground_state": {"method": "r²SCAN+rVV10", "program": "dft", "energy_above_hull_meV_per_atom": 0, "magnetic_order": "none"}, "notes_on_the_results": {"notes": ["The second strongest line, at 125 cm⁻¹, is 87% as strong as the strongest, so a small error could make them change places.", "The Born charges, as means over directions and each element's atoms, are 0.97 for K, 0.24 for Zn and −2.06 for As. A line's dipole needn't follow from the mean Born charges, since their principal values run from 0.68 to 1.31 for K, from −0.63 to 2.00 for Zn and from −2.99 to −1.60 for As."]}, "run_times": {"this_property": ["r²SCAN+rVV10 finite-difference Γ-point phonons with their ground state (7 atoms, 108 k-points): 27 s on 16 vCPUs (AMD EPYC).", "r²SCAN DFPT permittivity and Born charges with their ground state (7 atoms, 108 k-points, further k-points of its own for the field's response): 25 s on 16 vCPUs (AMD EPYC).", "Together these used 14 vCPU-minutes."]}}